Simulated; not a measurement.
{"formula": "Mg2WMoO6", "space_group": "P2_1/c", "property": "effective masses", "method": {"name": "r²SCAN+U without spin–orbit coupling or phonons, as the bare bands' conductivity masses, averaged over each edge's carriers at 300 K", "program": "The DFT code and BoltzTraP2 26.3.1"}, "notes": ["A carrier's mass is the harmonic mean over directions.", "The distance to the next band is the least at one k-point, among the states within 0.1 eV of the edge.", "A density-of-states mass is that of one band with both spins which would hold as many carriers.", "Spin–orbit coupling on its heavy atoms can change the masses markedly.", "The moments are held in their order, which a real crystal may have lost at 300 K. Another order, even of nearly the same energy, can halve or double a heavy mass.", "These masses can depend strongly on the U, and with the same U two codes differed by a quarter in one of our tests. Real carriers in such a crystal may hop as small polarons, which are left out.", "Coordinates of k are in the reciprocal axes of the conventional cell.", "The remaining notes are on the crystal's structure and ground state.", "The gap in r²SCAN+U may be too narrow, but a U on Mo or W can also open a gap in a crystal that is really a metal.", "The magnetic orders were compared without spin–orbit coupling, which is strong on W, and can change which is lowest.", "r²SCAN+U can choose the wrong magnetic order, or give one to a crystal that really has none."], "caution": "Some of these results are doubtful; see the notes after them.", "values": {"electron_mass_mₑ": 1.6, "electron_masses_by_direction_mₑ": {"along b": 1.2, "at 14° from [10−1]": 1.4, "at 22° from [101]": 3.4}, "electron_density_of_states_mass_mₑ": 1.0, "effective_density_of_conduction_states_at_300_K_per_cm3": 2.7e+19, "conduction_bottom_at": "zone-boundary point k = (0.5, 0, 0)", "distance_to_the_next_conduction_band_of_its_spin_eV": 0.26, "distance_to_the_conduction_bottom_of_the_other_spin_eV": 0.36, "hole_mass_mₑ": 4.9, "hole_masses_by_direction_mₑ": {"along b": 3.3, "at 11° from a": 4.1, "at 11° from the normal to the ab plane": 14}, "hole_density_of_states_mass_mₑ": 3.7, "effective_density_of_valence_states_at_300_K_per_cm3": 1.8e+20, "valence_top_at": "zone-boundary point k = (0.5, 0, 0)", "distance_to_the_next_valence_band_of_its_spin_eV": 0.0, "distance_to_the_valence_top_of_the_other_spin_eV": 2.27}, "structure": {"cell": {"a": 5.242, "b": 5.377, "c": 9.264, "beta": 124.12}, "sites": [["Mg", "4e", 0.2685, 0.0354, 0.7583], ["W", "2a", 0, 0, 0], ["Mo", "2d", 0.5, 0, 0.5], ["O", "4e", 0.081, 0.1844, 0.4189], ["O", "4e", 0.2612, 0.6618, 0.4444], ["O", "4e", 0.3674, 0.098, 0.2407]], "relaxed_in": "r²SCAN+U (U = 3 eV on W and 2.7 eV on Mo)", "starting_structure": "a calculated one from the Alexandria database"}, "ground_state": {"method": "r²SCAN+U", "program": "dft", "energy_above_hull_meV_per_atom": 83, "magnetic_order": "ferromagnetic"}, "notes_on_the_results": {"notes": ["HSE06 puts the conduction bottom at Γ, so the electrons' masses may differ from these.", "The remaining notes are on the crystal's structure and ground state.", "Another structure of this formula, one from the Materials Project in space group P1, lies 24 meV per atom below the crystal.", "The lowest calculated mixture of competing phases rests on the fitted energy of W, with which that metal's compounds are usually off by 0.1 eV for each of its atoms, and seldom by over 0.3. Alloys and other metal-rich compounds of W are left out in r²SCAN+U, and one of them might lower the mixture."], "on_the_method": {"known_error": "We have no test on magnets or on bands as narrow as its holes', whose masses depend strongly on the functional and the U, and whose real carriers often hop as small polarons."}}, "run_times": {"this_property": ["r²SCAN+U single point with band energies, 5 runs (20 atoms, 200 k-points, spin-polarised): from 26 s (bands at 74 k-points) to 48 s (bands at 320 k-points) on 16 vCPUs (AMD EPYC), summing to 3.2 min.", "BoltzTraP2, band interpolation and Boltzmann transport (20 atoms, 7 bands, 580 irreducible k-points): 8 s on 4 vCPUs (AMD EPYC).", "Together these used 52 vCPU-minutes."]}}